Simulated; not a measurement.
{"formula": "LiMg(NH3)2(BH4)3", "space_group": "P6_3/m", "property": "Seebeck coefficient against doping and temperature", "of": {"carriers": "electrons"}, "method": {"name": "Boltzmann equation at a constant relaxation time, on r²SCAN's bands with spin–orbit coupling", "program": "The DFT code and BoltzTraP2 26.3.1", "known_error": "In our only tests with gaps over 1 eV in r²SCAN, on three oxides and TiCoSb, whose gaps reach 2.2 eV, it fell short of all 14 measured coefficients, typically by a third."}, "notes": ["BoltzTraP2 interpolated the bands from 30 k-points that symmetry leaves distinct, and misses further points near the edges by about 6 meV.", "Each mass is that of one parabolic band with as many electrons and the same conductivity or Seebeck coefficient.", "The values without an axis are for grains of all orientations side by side.", "While one sign of carrier conducts, the coefficient depends on how the relaxation time changes with energy, and not on its length. The second set of values has scattering in proportion to the density of states, which in doped crystals missed measurements by more, nearly always falling short, and sometimes had the wrong sign.", "Doping only moves the Fermi level in the static crystal's bands, which is crude at 10²¹ per cm³. Phonon drag and polarons are left out, and whether the crystal can be so doped or so heated isn't calculated.", "The remaining notes are on the crystal's structure and ground state.", "The gap in r²SCAN is typically 20 to 30% too narrow, by our tests."], "structure": {"cell": {"a": 7.778, "c": 7.845}, "sites": [["Li", "2b", 0, 0, 0], ["Mg", "2c", "1/3", "2/3", 0.25], ["B", "6h", 0.0567, 0.3061, 0.25], ["N", "4f", "1/3", "2/3", 0.5205], ["H", "6h", 0.0313, 0.4496, 0.25], ["H", "6h", 0.1247, 0.7674, 0.25], ["H", "12i", 0.0221, 0.7881, 0.6216], ["H", "12i", 0.227, 0.6921, 0.5698]], "relaxed_in": "r²SCAN", "starting_structure": "a calculated one from the Open Quantum Materials Database"}, "values": {"net_doping_per_cm3": [1e+18, 1e+19, 1e+20, 1e+21], "seebeck_coefficient_microvolt_per_K": {"300 K": [-466, -272, -106, -50], "600 K": [-571, -374, -193, -82], "900 K": [-643, -446, -257, -106]}, "seebeck_coefficient_with_scattering_by_density_of_states_microvolt_per_K": {"300 K": [-412, -220, -63, 5], "600 K": [-498, -302, -117, 6], "900 K": [-556, -358, -167, -14]}, "seebeck_coefficient_by_axis_microvolt_per_K": {"a": {"300 K": [-469, -275, -111, -56], "600 K": [-582, -385, -206, -92], "900 K": [-657, -460, -271, -115]}, "c": {"300 K": [-459, -265, -96, -11], "600 K": [-543, -346, -158, -27], "900 K": [-598, -400, -208, -49]}}, "conductivity_over_relaxation_time_1e18_per_ohm_m_s": {"300 K": [0.033, 0.33, 3.0, 19], "600 K": [0.028, 0.28, 2.6, 17], "900 K": [0.022, 0.22, 2.1, 15]}, "conductivity_over_relaxation_time_by_axis_1e18_per_ohm_m_s": {"a": {"300 K": [0.033, 0.33, 3.2, 24], "600 K": [0.03, 0.3, 2.9, 22], "900 K": [0.026, 0.25, 2.4, 19]}, "c": {"300 K": [0.032, 0.31, 2.8, 8.0], "600 K": [0.024, 0.24, 2.1, 7.4], "900 K": [0.016, 0.16, 1.4, 6.3]}}, "fermi_level_above_the_conduction_band_bottom_eV": {"300 K": [-0.08, -0.01, 0.08, 0.28], "600 K": [-0.21, -0.09, 0.05, 0.26], "900 K": [-0.38, -0.21, -0.02, 0.23]}, "conductivity_mass_in_electron_masses": {"300 K": [0.86, 0.86, 0.93, 1.5], "600 K": [0.99, 1.0, 1.1, 1.7], "900 K": [1.3, 1.3, 1.3, 1.9]}, "seebeck_mass_in_electron_masses": {"300 K": [0.81, 0.81, 0.83, 1.7], "600 K": [0.91, 0.92, 0.98, 1.4], "900 K": [1.1, 1.1, 1.1, 1.3]}, "highest_power_factor_over_relaxation_time_1e10_W_per_m_K2_s": {"300 K": 4.7, "600 K": 12, "900 K": 19}, "doping_at_that_power_factor_per_cm3": {"300 K": 9e+20, "600 K": 6e+20, "900 K": 5e+20}, "seebeck_coefficient_at_that_power_factor_microvolt_per_K": {"300 K": -53, "600 K": -102, "900 K": -151}, "with_a_coefficient_of_at_least_100_microvolt_per_K": {"highest_power_factor_over_relaxation_time_1e10_W_per_m_K2_s": {"300 K": 3.5}, "doping_at_that_power_factor_per_cm3": {"300 K": 6e+19}, "seebeck_coefficient_at_that_power_factor_microvolt_per_K": {"300 K": -136}}, "gap_of_these_bands_eV": 6.99}, "ground_state": {"method": "r²SCAN", "program": "dft", "energy_above_hull_meV_per_atom": 0, "magnetic_order": "none"}, "notes_on_the_results": {"notes": ["The bands have a gap of 6.99 eV, against a gap of 6.99 eV without spin–orbit coupling.", "Within 0.3 eV of their bottom, the conduction bands have minima at Γ (one valley) and at a point near k = (0, 0, 0.31) (2 valleys, 0.23 eV higher). Here k is in the reciprocal axes of the conventional cell. Valleys with a barrier of under 15 meV between them count as one.", "The highest power factor is sought among the dopings of 10¹⁷ to 10²¹ per cm³ that give the coefficient the carriers' own sign, and leave the Fermi level within 0.5 eV of the gap. At 300 K its coefficient is under 100 μV/K in size, so the carriers' own conduction of heat would leave a poor thermoelectric.", "The remaining notes are on the crystal's structure and ground state.", "The crystal's relaxation began in space group P6_3 with 50 atoms in the primitive cell, and ended within 0.03 Å of the higher symmetry of space group P6_3/m."]}, "run_times": {"this_property": ["r²SCAN+SOC single point with band energies, 2 runs (50 atoms, 3×3×3 k-mesh): 21 s (bands at 15 k-points) and 40 s (bands at 39 k-points) on 16 vCPUs (AMD EPYC).", "BoltzTraP2, band interpolation and Boltzmann transport (50 atoms, 19 bands, 30 irreducible k-points): 5 s on 4 vCPUs (AMD EPYC).", "BoltzTraP2, band interpolation and search for valleys (50 atoms, 19 bands, 30 irreducible k-points): 3 s on 4 vCPUs (AMD EPYC).", "Together these used 17 vCPU-minutes."]}}